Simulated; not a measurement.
{"formula": "Mg4Zn2Al", "space_group": "R-3m", "property": "orbital make-up of the electronic states", "method": {"name": "r²SCAN, with Löwdin's projections of the states", "program": "our DFT code", "known_error": "In our tests on 61 crystals, our DFT code and VASP agreed within 0.05 eV on a centre and 1 point on a share nine times in ten, but another choice of orbitals often changes a share by 10 to 60% of itself, and typically moves a centre by 0.1 eV, or by 0.3 for an early metal's d and 0.7 for a metal's p."}, "notes": ["Our DFT code projects the states on free atoms' orbitals, made orthogonal by Löwdin's method, and our own script averages over energy, so counts and shares are approximate.", "A shell's centre is the mean energy of the middle 80% of its filled states, over all its element's atoms, and its marks are the means around their 10% and 90% points. Its count includes its share of the bonds, so a formally empty shell has one too.", "In our tests against measurement (in arXiv:1505.05245 and arXiv:2007.11150), r²SCAN put the d states of Zn and Cd 1.6 to 3.2 eV too high.", "Energies are from the Fermi level, and states are counted down to −17 eV. A shell may have gaps between its marks, so its centre is a mean and needn't be a level. Weight in a distant band can pull a mark far out, and the centre too.", "Densities of states are of both spins, and are converged to about 5%, except beside narrow peaks and in dips. Those at the Fermi level are averaged over about 0.1 eV, so beside a steep edge they take in its tail."], "caution": "Some of these results are doubtful; see the notes after them.", "structure": {"cell": {"a": 4.607, "c": 22.238}, "sites": [["Mg", "6c", 0, 0, 0.1302], ["Mg", "6c", 0, 0, 0.384], ["Zn", "6c", 0, 0, 0.2543], ["Al", "3a", 0, 0, 0]], "relaxed_in": "r²SCAN", "starting_structure": "a calculated one from the Alexandria database"}, "values": {"filled_shells": {"Zn 3d": {"electrons_per_atom": 10.0, "centre_eV": -7.68, "lower_mark_eV": -7.8, "upper_mark_eV": -7.6}, "Al 3p": {"electrons_per_atom": 3.6, "centre_eV": -3.13, "lower_mark_eV": -6.5, "upper_mark_eV": -0.9}}, "states_at_the_fermi_level_per_eV_per_atom": 0.37, "mean_states_per_eV_per_atom_in_ranges_from_the_fermi_level": {"−1.5 to 0 eV": 0.33, "−0.3 to 0 eV": 0.34, "0 to 0.3 eV": 0.36, "0 to 1.5 eV": 0.34}, "shares_at_the_fermi_level_percent": {"Al 3p": 11, "the rest": 89}, "states_at_the_fermi_level_per_eV_per_atom_of_its_element": {"Zn 3d": 0.006, "Al 3p": 0.27}}, "ground_state": {"method": "r²SCAN", "program": "our DFT code", "energy_above_hull_meV_per_atom": 94, "magnetic_order": "none"}, "notes_on_the_results": {"notes": ["Within 1.5 eV of the Fermi level the density of states, per eV and atom and averaged over about 0.1 eV, is highest (0.38) at −0.60 eV. Within 1.5 eV of the Fermi level it is lowest (0.29) at −1.40 eV.", "The rest of the states lies in shells that aren't named, such as most elements' outer s, or in no orbital, as between the atoms. At the Fermi level it is so large that the named shells are a poor description. Most metals' empty p shells aren't projected on, so their neighbours' counts and shares take in part of that weight."]}, "run_times": {"this_property": ["Our DFT code, r²SCAN single point with density of states (7 atoms, 9×9×9 k-mesh, 17×17×17 k-mesh for the density of states): 11 s on 16 vCPUs (AMD EPYC)."]}}